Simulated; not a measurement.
{"formula": "C7H3OClF2", "space_group": "P-1", "property": "refractive index and optical absorption", "method": {"name": "r²SCAN+rVV10 by independent particles, moved to HSE06's gap, without excitons, local fields, phonons or spin–orbit coupling", "program": "dft", "known_error": "In our tests on three crystals of molecules or rare-gas atoms the refractive index was 6 to 9% too high, partly because their relaxed cells are denser than the measured ones."}, "notes": ["Local fields, which are strong in a molecule or a molecular ion, would lower the index most along its bonds, and can halve the birefringence, though they hardly changed a carbonate's.", "The onsets rest on HSE06's gap, which is too narrow in such crystals, and leave out excitons, which lower a real edge and so take back much of that error, or reverse it. In our two tests, that gap lay 0.3 and 0.4 eV above the measured edge of absorption.", "Coordinates of k are in the reciprocal axes of the conventional cell.", "The remaining notes are on the crystal's structure and ground state.", "In a crystal of molecules, the gap in r²SCAN+rVV10 was typically 35 to 45% narrower than by G₀W₀ in our tests."], "values": {"refractive_index_at_long_wavelengths": 1.78, "electronic_permittivity": 3.17, "refractive_index_at_589_nm": 1.83, "refractive_index_at_589_nm_by_polarisation": {"nearly perpendicular to the ac plane": 1.49, "at 19° from a": 1.97, "at 32° from c": 2.0}, "birefringence_at_long_wavelengths": 0.437, "birefringence_at_589_nm": 0.502, "abbe_number": 19, "onset_of_direct_absorption_at_1_per_μm_eV": 3.87, "onset_above_band_gap_eV": 0.04, "onset_of_direct_absorption_at_10_per_μm_eV": 4.32, "direct_absorption_at_589_nm_per_μm": 0, "efficiency_of_an_ideal_solar_cell_0.5_μm_thick_by_direct_absorption_percent": 0.1}, "structure": {"cell": {"a": 6.793, "b": 6.989, "c": 7.977, "alpha": 95.18, "beta": 104.26, "gamma": 116.26}, "sites": [["C", "2i", 0.0497, 0.2667, 0.4319], ["C", "2i", 0.1345, 0.2745, 0.6107], ["C", "2i", 0.1567, 0.2381, 0.313], ["C", "2i", 0.3332, 0.2528, 0.6749], ["C", "2i", 0.3546, 0.2166, 0.3755], ["C", "2i", 0.411, 0.2509, 0.8632], ["C", "2i", 0.442, 0.2246, 0.5535], ["H", "2i", 0.0863, 0.2322, 0.174], ["H", "2i", 0.404, 0.7917, 0.3985], ["H", "2i", 0.4387, 0.1934, 0.2827], ["O", "2i", 0.309, 0.241, 0.9671], ["Cl", "2i", 0.3098, 0.7361, 0.0627], ["F", "2i", 0.0202, 0.3017, 0.7156], ["F", "2i", 0.1441, 0.7166, 0.6228]], "relaxed_in": "r²SCAN+rVV10", "starting_structure": "a measured one from the Crystallography Open Database"}, "ground_state": {"method": "r²SCAN+rVV10", "program": "dft", "energy_above_hull_meV_per_atom": 282, "magnetic_order": "none"}, "notes_on_the_results": {"notes": ["Every transition is moved up by 0.85 eV, which makes the least direct gap 3.87 eV, as in HSE06. The band gap in HSE06 is 3.83 eV, and without phonons nothing is absorbed between the two.", "The transition across r²SCAN+rVV10's least direct gap, at a point near k = (0.02, −0.57, 0.35), is weak: its Kane energy 2|p|²/m is 0.15 eV, as a mean over polarisations. The first transition at that point whose mean Kane energy is 1 eV or more lies 1.10 eV higher.", "Some polarisation reaches 1 per μm at 3.87 eV, and at 4.30 eV all of them do, a spread of 0.43 eV. The first polarisation lies at 4° from a and the last nearly perpendicular to the ac plane, 86° apart.", "Up to 11 eV, the mean ε₂, smoothed by 0.1 eV, has 6 peaks, of which the lowest in energy and the most prominent are 3.8 at 4.8 eV, 5.2 at 6.2 eV, 2.5 at 7.5 eV and 1.3 at 8.4 eV.", "The remaining notes are on the crystal's structure and ground state.", "Its volume ends 5% smaller than in the measured structure from which it began. The calculation leaves out thermal and zero-point expansion."]}, "run_times": {"this_property": ["HSE06 single point with band energies (28 atoms, 32 k-points, bands at 3 k-points): 21 s on 16 vCPUs (AMD EPYC).", "r²SCAN+rVV10 single point with independent-particle optics (28 atoms, 60 k-points, 132 bands, k·p interpolation between the k-points): 26 s on 16 vCPUs (AMD EPYC).", "r²SCAN+rVV10 single point with independent-particle optics (28 atoms, 60 k-points, 1 k-point for the optics, 42 empty bands): 18 s on 16 vCPUs (AMD EPYC).", "Together these used 17 vCPU-minutes."]}}